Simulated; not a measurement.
{"material": "Zr₂Ga on Si(001)", "family": "metallic compounds on silicon and germanium", "design": {"semiconductor": "Si", "face": "(001)", "contact": "Zr2Ga"}, "name": "Zr₂Ga on Si(001)", "semiconductor": "Si", "semiconductor_face": "(001)", "contact": "Zr2Ga", "contact_structure": "relaxed from COD 1524521", "contact_space_group": "I4/mcm", "spin": "none, so any magnetic order is left out", "terminating_element": null, "segregated_element": null, "method": "Periodic cells of alternating semiconductor and contact, each with two interfaces and its own orientation of the contact, which takes the strain. The learned potential PET-MAD chose each cell's endings and arrangement. Our DFT code then relaxed all but the semiconductor's middle in r²SCAN (PAW, 480 eV). A barrier joins r²SCAN's Fermi level to the bulk's HSE06 band edges through the electrostatic potential in that middle, with spin–orbit coupling in the valence edge. It and the interface energy are means of the cell's two interfaces. The interface energy is against the bulk semiconductor and the strained contact, whose strain energy is the learned potential's, at the chemical potentials given, which are in the middle of any range that is left free, and against the pure element for any added atoms. That with no reservoir has each cell at the potentials that favour it least, of those that the two crystals allow. A relaxation has settled once its forces are under 0.12 eV/Å and the next step promises under 0.03 eV, or once they are under 0.35 eV/Å and two steps have gained under 0.03 eV.", "check_against_measurements": {"summary": "This method failed its comparison with measurements on such contacts. Against published barriers of 12 compound contacts on Si and Ge, half of them sputtered nitrides and most with one reading, it was 0.30 eV off (root mean square). The difference between two contacts was 0.36 eV off, which is worse than the 0.26 eV of predicting none, and had the right sign in only 7 of 18 pairs that differ by 0.2 eV or more. Three of the nitrides, including the worst miss, had an amorphous layer at the interface, which the calculation lacks, but it fails without them too. SiGe and interface energies are unchecked. So these values are this method's, and aren't known to be a real contact's.", "properties": {}}, "notes": ["every interface is clean and at 0 K; the search lets the outer 3 to 4 Å of each crystal mix, which for a reactive metal can take up most or all of the contact, as that may be only 11 Å thick", "the search is short and can miss the lowest arrangement, and the barriers have no image lowering or band bending", "the k-mesh is shifted to leave out the zone's centre, so states at a band's very edge aren't sampled; a negative barrier means that the Fermi level lies in the band, and its size is rough", "VASP supplied the band edges' small steps from the k-mesh to the true extrema, and the spin–orbit shift"], "caution": "Some of these results are doubtful; see the notes after them.", "electron_barrier_eV": 0.42, "hole_barrier_eV": 0.7, "hse06_band_gap_eV": 1.12, "interface_energy_J_per_m2": -0.34, "interface_energy_with_no_reservoir_J_per_m2": 0.1, "values_are": "means over the cells", "cells_without_a_result": 0, "barrier_standard_error_eV": 0.14, "barrier_standard_error_is": "from the 0.14 eV by which such a contact's cells usually scatter", "chemical_potentials_against_the_elements_eV": {"Si": 0.0, "Zr": -0.4, "Ga": -0.81}, "cells": [{"contact_face": "(110)", "contact_strains_percent": [-0.4, -3.9], "area_angstrom2": 74.0, "formula": "Ga18Si85Zr46", "electron_barrier_eV": 0.42, "hole_barrier_eV": 0.7, "interface_energy_J_per_m2": -0.34, "rough_electron_barriers_at_the_semiconductors_upper_and_lower_faces_from_the_field_in_its_middle_eV": [0.48, 0.36], "depth_of_the_deepest_atom_whose_bonding_differs_from_the_bulks_angstrom": 5.4, "k_mesh": [6, 2, 1], "largest_force_eV_per_angstrom": 0.072, "relaxation_settled": true, "thickest_mixed_layer_angstrom": 4.0, "contact_atoms": 64, "contact_atoms_over_3.6_angstrom_from_the_semiconductors": 36, "structure_from_the_learned_potential": {"lattice_angstrom": [[3.846, 3.846, 0.0], [-11.539, 7.693, 0.0], [-6.87, 2.138, 39.633]], "species": ["Ga", "Ga", "Ga", "Ga", "Ga", "Ga", "Zr", "Zr", "Zr", "Si", "Zr", "Zr", "Zr", "Zr", "Zr", "Si", "Si", "Si", "Si", "Si", "Zr", "Si", "Si", "Zr", "Si", "Si", "Zr", "Si", "Si", "Si", "Si", "Si", "Si", "Si", "Si", "Si", "Si", "Si", "Si", "Si", "Si", "Si", "Si", "Si", "Si", "Si", "Si", "Si", "Si", "Si", "Si", "Si", "Si", "Si", "Si", "Si", "Si", "Si", "Si", "Si", "Si", "Si", "Si", "Si", "Si", "Si", "Si", "Si", "Si", "Si", "Si", "Si", "Si", "Si", "Si", "Si", "Si", "Si", "Si", "Si", "Si", "Si", "Si", "Si", "Si", "Si", "Si", "Si", "Si", "Si", "Si", "Si", "Zr", "Zr", "Zr", "Si", "Si", "Si", "Si", "Si", "Si", "Si", "Si", "Si", "Zr", "Zr", "Zr", "Zr", "Zr", "Si", "Zr", "Zr", "Zr", "Ga", "Ga", "Ga", "Ga", "Ga", "Ga", "Zr", "Zr", "Zr", "Zr", "Zr", "Zr", "Zr", "Zr", "Zr", "Zr", "Zr", "Zr", "Ga", "Ga", "Ga", "Ga", "Ga", "Ga", "Zr", "Zr", "Zr", "Zr", "Zr", "Zr", "Zr", "Zr", "Zr", "Zr", "Zr", "Zr"], "cartesian_positions_angstrom": [[0.466, 1.606, -15.815], [-8.549, 8.539, -15.695], [-0.826, 6.612, -15.505], [-2.028, 2.274, -15.559], [-3.652, 7.325, -15.417], [-6.128, 7.914, -15.328], [2.4, 3.552, -14.84], [-2.874, 4.702, -14.497], [-8.108, 6.069, -14.021], [-10.224, 7.897, -13.944], [-2.039, 7.449, -13.249], [-0.122, 2.508, -13.228], [-7.529, 9.269, -13.117], [0.603, 5.659, -13.016], [-5.156, 6.845, -12.816], [-1.615, 4.426, -12.103], [2.239, 3.452, -12.05], [-3.892, 4.615, -11.842], [-5.36, 9.281, -11.474], [-7.452, 7.216, -11.412], [-10.202, 8.07, -11.266], [-1.285, 1.686, -10.941], [-0.914, 6.42, -10.887], [-6.755, 4.723, -10.639], [-7.707, 9.516, -10.281], [-4.184, 6.154, -10.079], [0.223, 3.968, -10.091], [-5.606, 9.506, -9.017], [-2.105, 5.86, -8.931], [1.875, 1.926, -8.942], [-2.063, 1.94, -8.768], [-5.946, 5.884, -8.515], [-9.591, 7.65, -7.623], [-1.908, 3.908, -7.542], [1.961, 3.818, -7.49], [-1.931, 7.679, -7.424], [-5.777, 7.829, -7.366], [-7.634, 11.513, -6.16], [-3.84, 7.695, -6.071], [-7.745, 7.713, -6.121], [0.015, 3.848, -6.137], [-3.822, 3.851, -6.129], [0.0, 1.923, -4.76], [-7.693, 5.77, -4.76], [-7.693, 9.616, -4.76], [0.0, 5.77, -4.76], [-3.846, 5.77, -4.76], [-5.77, 9.616, -3.4], [-1.923, 5.77, -3.4], [-5.77, 5.77, -3.4], [1.923, 1.923, -3.4], [-1.923, 1.923, -3.4], [-9.616, 7.693, -2.04], [-1.923, 7.693, -2.04], [-5.77, 7.693, -2.04], [1.923, 3.846, -2.04], [-1.923, 3.846, -2.04], [-3.846, 7.693, -0.68], [0.0, 3.846, -0.68], [-3.846, 3.846, -0.68], [-7.693, 7.693, -0.68], [3.846, 3.846, -0.68], [-7.693, 5.77, 0.68], [0.0, 5.77, 0.68], [-3.846, 5.77, 0.68], [-7.693, 9.616, 0.68], [0.0, 1.923, 0.68], [-1.923, 5.77, 2.04], [-9.616, 9.616, 2.04], [-1.923, 1.923, 2.04], [-5.77, 5.77, 2.04], [-5.77, 9.616, 2.04], [-1.923, 7.693, 3.4], [1.923, 3.846, 3.4], [-1.923, 3.846, 3.4], [-5.77, 7.693, 3.4], [-9.616, 7.693, 3.4], [0.0, 3.846, 4.76], [-7.693, 7.693, 4.76], [3.846, 3.846, 4.76], [-3.846, 3.846, 4.76], [-3.846, 7.693, 4.76], [-0.017, 5.809, 6.166], [-7.765, 9.572, 6.162], [0.018, 1.915, 6.144], [-3.82, 5.802, 6.16], [-7.647, 5.755, 6.108], [-1.907, 2.612, 7.337], [-5.786, 9.143, 7.341], [-1.894, 6.556, 7.47], [-9.665, 9.141, 7.54], [-5.662, 6.59, 7.53], [-3.518, 8.551, 8.76], [-3.681, 4.82, 8.794], [-0.027, 4.818, 8.847], [-9.537, 7.024, 9.06], [-1.738, 2.721, 9.606], [1.642, 2.532, 9.563], [-1.691, 6.884, 9.846], [-5.427, 6.546, 10.019], [-7.681, 10.498, 10.472], [-7.695, 6.55, 10.658], [2.19, 4.535, 10.774], [-1.962, 4.75, 10.981], [-6.009, 8.812, 11.627], [-3.523, 2.444, 11.716], [-9.316, 8.383, 11.626], [-0.027, 2.974, 11.744], [-3.519, 6.892, 11.88], [-4.917, 4.536, 12.756], [3.154, 3.668, 13.128], [-7.025, 6.177, 13.326], [-2.079, 4.868, 13.646], [1.217, 1.735, 14.049], [-7.719, 8.785, 14.085], [-5.115, 8.131, 14.188], [-1.404, 2.299, 14.225], [-3.964, 2.952, 14.506], [-2.628, 7.507, 14.553], [-4.548, 5.6, 15.412], [0.57, 4.219, 15.23], [-9.674, 6.875, 15.123], [-3.738, 8.747, 16.769], [-2.34, 3.5, 16.777], [-8.805, 9.906, 16.626], [-1.583, 6.282, 16.847], [-0.286, 1.177, 16.653], [-6.74, 7.663, 16.667], [-4.57, 5.591, 18.286], [0.609, 4.239, 18.21], [-9.711, 6.88, 18.159], [-2.636, 7.513, 19.182], [-1.324, 2.314, 19.175], [-7.779, 8.81, 19.166], [-5.22, 8.192, 19.194], [-3.876, 2.976, 19.191], [1.206, 1.692, 19.214], [-7.129, 6.253, 20.128], [-1.953, 4.906, 20.127], [3.107, 3.624, 20.23], [-6.254, 9.357, 21.68], [-4.89, 4.206, 21.543], [0.107, 2.83, 21.706], [-4.163, 6.992, 21.581], [1.008, 5.648, 21.637], [-9.312, 8.305, 21.735], [-7.03, 6.307, 23.074], [-1.963, 4.895, 23.109], [3.005, 3.64, 23.275]]}, "structure_relaxed_in_r2scan": {"lattice_angstrom": [[3.846, 3.846, 0.0], [-11.539, 7.693, 0.0], [-6.829, 2.095, 39.51]], "species": ["Ga", "Ga", "Ga", "Ga", "Ga", "Ga", "Zr", "Zr", "Zr", "Si", "Zr", "Zr", "Zr", "Zr", "Zr", "Si", "Si", "Si", "Si", "Si", "Zr", "Si", "Si", "Zr", "Si", "Si", "Zr", "Si", "Si", "Si", "Si", "Si", "Si", "Si", "Si", "Si", "Si", "Si", "Si", "Si", "Si", "Si", "Si", "Si", "Si", "Si", "Si", "Si", "Si", "Si", "Si", "Si", "Si", "Si", "Si", "Si", "Si", "Si", "Si", "Si", "Si", "Si", "Si", "Si", "Si", "Si", "Si", "Si", "Si", "Si", "Si", "Si", "Si", "Si", "Si", "Si", "Si", "Si", "Si", "Si", "Si", "Si", "Si", "Si", "Si", "Si", "Si", "Si", "Si", "Si", "Si", "Si", "Zr", "Zr", "Zr", "Si", "Si", "Si", "Si", "Si", "Si", "Si", "Si", "Si", "Zr", "Zr", "Zr", "Zr", "Zr", "Si", "Zr", "Zr", "Zr", "Ga", "Ga", "Ga", "Ga", "Ga", "Ga", "Zr", "Zr", "Zr", "Zr", "Zr", "Zr", "Zr", "Zr", "Zr", "Zr", "Zr", "Zr", "Ga", "Ga", "Ga", "Ga", "Ga", "Ga", "Zr", "Zr", "Zr", "Zr", "Zr", "Zr", "Zr", "Zr", "Zr", "Zr", "Zr", "Zr"], "cartesian_positions_angstrom": [[0.408, 1.612, -15.806], [-8.557, 8.574, -15.68], [-0.891, 6.669, -15.493], [-2.11, 2.299, -15.559], [-3.685, 7.327, -15.416], [-6.141, 7.983, -15.248], [2.325, 3.566, -14.86], [-2.886, 4.719, -14.445], [-8.09, 6.093, -14.011], [-10.23, 7.919, -13.943], [-2.132, 7.442, -13.211], [-0.207, 2.474, -13.243], [-7.539, 9.338, -13.077], [0.472, 5.599, -13.093], [-5.186, 6.852, -12.793], [-1.682, 4.322, -12.007], [2.133, 3.464, -12.072], [-3.952, 4.591, -11.832], [-5.362, 9.362, -11.434], [-7.478, 7.274, -11.347], [-10.279, 8.101, -11.268], [-1.444, 1.701, -11.009], [-0.922, 6.393, -10.903], [-6.761, 4.728, -10.638], [-7.687, 9.478, -10.22], [-4.205, 6.181, -10.099], [0.137, 3.885, -10.093], [-5.62, 9.478, -8.964], [-2.134, 5.861, -8.95], [1.874, 1.941, -8.936], [-2.048, 1.913, -8.797], [-5.962, 5.902, -8.527], [-9.584, 7.662, -7.629], [-1.923, 3.89, -7.563], [2.001, 3.83, -7.484], [-1.922, 7.687, -7.449], [-5.755, 7.807, -7.325], [-7.613, 11.508, -6.145], [-3.81, 7.689, -6.063], [-7.744, 7.711, -6.115], [0.022, 3.851, -6.162], [-3.82, 3.851, -6.131], [0.0, 1.923, -4.76], [-7.693, 5.77, -4.76], [-7.693, 9.616, -4.76], [0.0, 5.77, -4.76], [-3.846, 5.77, -4.76], [-5.77, 9.616, -3.4], [-1.923, 5.77, -3.4], [-5.77, 5.77, -3.4], [1.923, 1.923, -3.4], [-1.923, 1.923, -3.4], [-9.616, 7.693, -2.04], [-1.923, 7.693, -2.04], [-5.77, 7.693, -2.04], [1.923, 3.846, -2.04], [-1.923, 3.846, -2.04], [-3.846, 7.693, -0.68], [0.0, 3.846, -0.68], [-3.846, 3.846, -0.68], [-7.693, 7.693, -0.68], [3.846, 3.846, -0.68], [-7.693, 5.77, 0.68], [0.0, 5.77, 0.68], [-3.846, 5.77, 0.68], [-7.693, 9.616, 0.68], [0.0, 1.923, 0.68], [-1.923, 5.77, 2.04], [-9.616, 9.616, 2.04], [-1.923, 1.923, 2.04], [-5.77, 5.77, 2.04], [-5.77, 9.616, 2.04], [-1.923, 7.693, 3.4], [1.923, 3.846, 3.4], [-1.923, 3.846, 3.4], [-5.77, 7.693, 3.4], [-9.616, 7.693, 3.4], [0.0, 3.846, 4.76], [-7.693, 7.693, 4.76], [3.846, 3.846, 4.76], [-3.846, 3.846, 4.76], [-3.846, 7.693, 4.76], [-0.035, 5.806, 6.189], [-7.757, 9.582, 6.14], [-0.014, 1.929, 6.143], [-3.8, 5.799, 6.18], [-7.616, 5.763, 6.113], [-1.911, 2.697, 7.35], [-5.767, 9.169, 7.322], [-1.882, 6.699, 7.531], [-9.669, 9.172, 7.517], [-5.649, 6.651, 7.526], [-3.518, 8.574, 8.835], [-3.67, 4.912, 8.832], [0.03, 4.938, 8.861], [-9.542, 7.062, 9.084], [-1.684, 2.783, 9.622], [1.68, 2.546, 9.584], [-1.677, 6.898, 9.915], [-5.449, 6.633, 9.981], [-7.681, 10.512, 10.513], [-7.704, 6.634, 10.662], [2.226, 4.55, 10.821], [-1.885, 4.763, 11.026], [-5.99, 8.845, 11.666], [-3.442, 2.455, 11.748], [-9.327, 8.402, 11.658], [0.012, 3.003, 11.8], [-3.613, 6.763, 11.944], [-4.957, 4.479, 12.801], [3.172, 3.659, 13.169], [-7.032, 6.168, 13.313], [-2.014, 4.897, 13.693], [1.225, 1.734, 14.089], [-7.728, 8.767, 14.085], [-5.115, 8.116, 14.205], [-1.393, 2.292, 14.234], [-3.913, 2.966, 14.525], [-2.644, 7.509, 14.58], [-4.537, 5.597, 15.409], [0.572, 4.224, 15.221], [-9.687, 6.859, 15.11], [-3.741, 8.74, 16.766], [-2.339, 3.514, 16.776], [-8.824, 9.904, 16.615], [-1.548, 6.276, 16.833], [-0.265, 1.152, 16.634], [-6.725, 7.643, 16.653], [-4.56, 5.583, 18.263], [0.634, 4.263, 18.177], [-9.722, 6.863, 18.137], [-2.636, 7.506, 19.127], [-1.297, 2.326, 19.118], [-7.789, 8.792, 19.115], [-5.238, 8.174, 19.148], [-3.85, 2.989, 19.156], [1.204, 1.689, 19.164], [-7.152, 6.232, 20.077], [-1.925, 4.919, 20.068], [3.1, 3.622, 20.166], [-6.272, 9.357, 21.586], [-4.906, 4.193, 21.462], [0.108, 2.831, 21.625], [-4.16, 6.968, 21.496], [1.051, 5.642, 21.546], [-9.298, 8.29, 21.641], [-7.049, 6.289, 22.997], [-1.952, 4.891, 23.013], [2.984, 3.645, 23.22]]}}], "notes_on_the_results": {"notes": ["in its cell the two crystals have mixed, so the interface isn't abrupt: the barrier there is that of the mixed layer found, and not of the contact's own crystal and face, and the interface energy includes the heat of that reaction, as far as this thin cell and short search let it go", "the search could add or remove atoms at the chemical potentials given, as if from a reservoir, and the interface energy includes what that gained; had the two crystals been their only source, with pure elements left over, the same cells would give 0.10 J/m², or less if those elements reacted in turn"]}, "run_times": ["structure search with the learned potential PET-MAD, 5 runs (146 to 179 atoms): 777 to 1,043 s each on 16 vCPUs (AMD EPYC).", "r²SCAN relaxation in our DFT code (149 atoms): 400 s on 16 vCPUs (AMD EPYC).", "r²SCAN single point in our DFT code (149 atoms): 615 s on 16 vCPUs (AMD EPYC)."]}